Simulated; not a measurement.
{"formula": "ZnO", "space_group": "P3m1", "property": "piezoelectric response", "method": {"name": "r²SCAN, from the Berry phases and stresses of strained cells, the Born charges and the vibrations at Γ, at 0 K", "program": "dft", "known_error": "In our tests of r²SCAN on three crystals like wurtzite, d₃₃ was 2 to 20% from the measured one, and a soft crystal's coefficients, or those whose electrons' and atoms' parts largely cancel, can be much further off."}, "notes": ["The coefficients are the independent ones of one domain, in Voigt's notation, with x along a and y in the plane of a and b. e is for a held strain, and d for a free crystal. Both change sign in the inverted crystal.", "The remaining notes are on the crystal's structure and ground state.", "The gap of an oxide of Zn, Cd, In or tetravalent Sn in r²SCAN is often half the real one."], "structure": {"cell": {"a": 3.229, "c": 15.686}, "sites": [["Zn", "1a", 0, 0, 0], ["Zn", "1a", 0, 0, 0.3334], ["Zn", "1a", 0, 0, 0.6665], ["Zn", "1b", "1/3", "2/3", 0.1669], ["Zn", "1b", "1/3", "2/3", 0.4999], ["Zn", "1c", "2/3", "1/3", 0.8334], ["O", "1a", 0, 0, 0.1261], ["O", "1a", 0, 0, 0.4592], ["O", "1a", 0, 0, 0.7927], ["O", "1b", "1/3", "2/3", 0.2927], ["O", "1b", "1/3", "2/3", 0.6258], ["O", "1c", "2/3", "1/3", 0.9592]], "relaxed_in": "r²SCAN", "starting_structure": "a calculated one from the Alexandria database"}, "values": {"largest_longitudinal_e_C_per_m2": 1.17, "largest_longitudinal_d_pC_per_N": 10.0, "largest_shear_d_pC_per_N": 14.6, "size_of_hydrostatic_d_pC_per_N": 0.0, "largest_longitudinal_g_mV_m_per_N": 98.1, "largest_thickness_coupling_k2_percent": 6.7, "largest_shear_thickness_coupling_k2_percent": 12.1, "largest_clamped_film_e31f_C_per_m2": 1.16, "largest_harvesting_figure_GPa": 15.0, "e_C_per_m2": {"e15": -0.5, "e22": 0.0, "e31": -0.59, "e33": 1.17}, "d_pC_per_N": {"d15": -13.7, "d22": 0.0, "d31": -5.0, "d33": 10.0}, "elastic_constants_GPa": {"C11": 210, "C12": 132, "C13": 111, "C33": 228, "C44": 36.7, "C14": 0.0}}, "ground_state": {"method": "r²SCAN", "program": "dft", "energy_above_hull_meV_per_atom": 0, "magnetic_order": "none"}, "notes_on_the_results": {"notes": ["The longitudinal e is largest in size along c, at +1.17 C/m². Of that, −0.73 comes from the electrons with the atoms held, and +1.90 from the atoms' shifts, which follow the vibration at 381 cm⁻¹ (80% O and 20% Zn, by kinetic energy).", "A plate's most nearly longitudinal thickness vibration has a coupling k² of up to 6.7%, with the plate's normal along c. Along it, the static permittivity with the cell held is 9.5, and the stiffness against stretching is 228 GPa. A shear thickness vibration's k² is up to 12.1%, with the normal along any direction 32° from c. Its motion is along (x, y, z) = (0.89, 0.00, −0.46) if the normal lies between x and z, with an e of 0.76 C/m² in size and a stiffness at zero field of 50.2 GPa. The static permittivity along that normal is 9.4.", "In a film that its substrate holds in the plane, the transverse coefficient e₃₁,f, which is the charge on its faces for a stretch in the plane, is up to 1.16 C/m² in size, with the film's normal along c. With that normal, e₃₁,f is −1.16 C/m² for any stretch in the plane. Of the −1.16, +0.72 comes from the electrons with the atoms held, and −1.88 from the atoms' shifts, which follow the vibration at 381 cm⁻¹ (80% O and 20% Zn, by kinetic energy). The harvesting figure e₃₁,f²/ε is up to 15.0 GPa, with the normal along c, where the film's relative permittivity is 10.2.", "In size, the largest longitudinal d is 10.0 pC/N, along c. The largest voltage coefficient g of a plate with electrodes on its faces, which is d over the free crystal's permittivity, both along its normal, is 98.1 mV m/N, along c. The largest shear coefficient of any cut is 14.6 pC/N in size, with the field along any direction 30° from c, and the shear in a plane that contains the field. The hydrostatic coefficient, which is the polarisation that an equal pressure on all sides gives, is 0.0 pC/N in size. For a field along the polar axis, in whichever sense gives the larger result, the least of the three principal strain coefficients is −5.0 pC/N."]}, "run_times": {"this_property": ["r²SCAN DFPT Γ-point phonons, permittivity and Born charges with their ground state (12 atoms, 200 k-points, 675-point k-mesh for the density and further k-points of its own for the field's response): 2.8 min on 16 vCPUs (Intel Xeon).", "r²SCAN single point with Berry-phase polarisation, 5 runs (12 atoms, 300 k-points): 23 to 45 s each on 4 vCPUs (Intel Xeon), summing to 3.3 min.", "Together these used 58 vCPU-minutes."]}}